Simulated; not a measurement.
{"formula": "BiNbO4", "space_group": "C2/c", "property": "band gap under pressure", "method": {"name": "r²SCAN, from cells of slightly less and more volume with the shape and atoms relaxed, at 0 K", "program": "dft", "known_error": "In our tests of r²SCAN on nine mostly stiff crystals without moments, the gap's dE/d ln V was on average 1.0 eV from the measured one and its dE/dP 7 meV per GPa, though a soft crystal's error per GPa can be many times that."}, "notes": ["The slopes leave out spin–orbit coupling, which can change them.", "The remaining notes are on the crystal's structure and ground state.", "With spin–orbit coupling a gap in r²SCAN is usually too narrow, so it needn't be nearer the real one than the gap without."], "caution": "Some of these results are doubtful; see the notes after them.", "structure": {"cell": {"a": 5.886, "b": 12.824, "c": 5.3, "beta": 111.46}, "sites": [["Bi", "4e", 0, 0.1684, 0.25], ["Nb", "4e", 0, 0.4293, 0.25], ["O", "8f", 0.1922, 0.4546, 0.6443], ["O", "8f", 0.2369, 0.3234, 0.2764]], "relaxed_in": "r²SCAN", "starting_structure": "a calculated one from the Alexandria database"}, "values": {"gap_slope_with_pressure_meV_per_GPa": 83.9, "gap_slope_with_log_volume_eV": -3.14, "least_direct_gap_slope_with_log_volume_eV": null, "hydrostatic_bulk_modulus_GPa": 37.4}, "ground_state": {"method": "r²SCAN", "program": "dft", "energy_above_hull_meV_per_atom": 138, "band_gap_eV": 2.77, "band_gap_with_spin_orbit_eV": 2.37, "magnetic_order": "none"}, "notes_on_the_results": {"notes": ["With 2% less and more volume (steps of 0.02 in ln V), and the shape and atoms relaxed, the pressure changes by +0.75 and −0.74 GPa, which is a bulk modulus of 37.4 GPa. Each 1% of volume changes a by 0.63%, b by −0.19% and c by 0.90%, and the angles too.", "The r²SCAN gap changes by +67 meV when squeezed and by −59 meV when stretched, so dE/d ln V is −3.14 eV and dE/dP is 83.9 meV per GPa.", "The least direct gap changes by +64 meV when squeezed and by −55 meV when stretched. Those make no single slope. The squeezed side alone gives a dE/d ln V of −3.22 eV and the stretched side −2.74, and neither counts as a result.", "A small strain leads to a lower energy, so the structure may be unstable, and these results are for it with its symmetry kept.", "The remaining notes are on the crystal's structure and ground state.", "The crystal lies 138 meV per atom above another structure of this formula, a measured one (COD 1532718) in space group Pnna.", "Without spin–orbit coupling, a wide gap in r²SCAN of an oxide of Bi is typically within about 10% of the measured edge of absorption."]}, "run_times": {"this_property": ["r²SCAN relaxation in a fixed cell, 9 runs (12 atoms, 240 k-points): from 12 s (6 steps) to 37 s (8 steps) on 16 vCPUs, summing to 3.4 min.", "r²SCAN single point with band energies, 3 runs (12 atoms): from 25 s (48 k-points, bands at 69 k-points) to 27 s (48 k-points, bands at 72 k-points) on 4 vCPUs (Intel Xeon), summing to 79 s.", "Together these used 60 vCPU-minutes."]}}